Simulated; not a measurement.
{"step": "cyclo[CCCHCH(O)CH]* → CHCCCHCHO*", "face": "Rh(100)", "about": "Part of a network of reactions for the thermal atomic layer deposition of Rh on itself. The slab was cut from the crystal at rev-vdW-DF2's lattice (a = 3.811 Å), and is 7.6 Å thick, with its lowest 60% of atoms held. In rev-vdW-DF2 its surface energy is 14% above that of the lowest face that was tried, (111). In rev-vdW-DF2's tests of this slab with Cl, CO and an adatom, a finer k-mesh than the energies' moved an energy of adsorption by up to 0.01 eV (0.6%), a wider cell (where the site was the same) by 0.007 eV (0.4%), and more held layers by 0.02 eV (1.1%), where the percentages are of those energies' mean size.", "method": "Plane-wave PAW DFT in our DFT code. rev-vdW-DF2 made the structures and vibrations, from starts that learned potentials proposed, and r²SCAN+rVV10, optB88-vdW and RPBE are single points on those structures. optB88-vdW is close kin to rev-vdW-DF2, so their agreement shows little, and RPBE has no dispersion, so it binds large fragments too weakly. A star marks what is adsorbed. Each fragment is alone in its cell on a clean face, where a film that grows is crowded and rough. Energies are electronic, with no zero-point energy unless they say so. The slab is Rh80, with its lowest 48 atoms held, in a cell of 1.16 nm² by 25 Å, with a dipole correction. Its k-mesh is 2×2 shifted for structures and 3×3 for energies, which are extrapolated from a Gaussian smearing of 0.2 eV. Each energy had a search for lower electronic states. rev-vdW-DF2's also tested for a magnet, and the other methods have spin only where it found one. Wavenumbers are with the slab held still, so by the reduced mass the stretch of a bond to one of its atoms is too low, by up to about half where that atom is much the lighter. Reactants and products are each at their lowest found, and apart, from runs that aren't among those timed here. Atoms count as bonded within 1.22 times the sum of their covalent radii plus 0.1 Å, and hollows of different stacking aren't told apart.", "search": "The learned potential PET-MAD began 18 scans and 40 guesses with the bonds half made, and refined the lowest, which it also tried at 24 other places. Another learned potential climbed from 32 copies of the lowest tops. DFT tried 1 of the lowest paths, and a lower one may exist. Moves between sites and conformers are taken to be faster than the step. One calculator jumped between all these structures, which is the likely cause of any warning on its trajectory's energy.", "known_errors": ["Against 15 barriers of small molecules on Ru, Rh, Ir and NiAl, derived from measurements (three are those of functionals that match molecular beams, one of them RPBE), the mean absolute error was 0.41 eV (46% of the mean size) in rev-vdW-DF2, 0.50 (55%) in r²SCAN+rVV10, 0.35 (39%) in optB88-vdW and 0.16 (18%) in RPBE. On average rev-vdW-DF2 put the 7 from the gas 0.56 eV (77%) too low, the 5 splittings on the surface 0.29 eV (31%) too low and the 3 recombinations 0.28 eV (22%) too high. In rev-vdW-DF2, 29 differences between them of over 0.2 eV (0.87 on average) were 58% off, and 86% had the right sign. So rev-vdW-DF2 missed our pass mark (0.2 eV and 25%, with differences under 50% off and 85% right in sign). RPBE met it. Trends between faces are barely tested. No measured case had a halogen, a precursor or a large ligand, or was on Mo or a silicide.", "A random 162 steps were searched again on PET-MAD alone, about three times as hard and from another seed. In rev-vdW-DF2 its top was over 0.1 eV lower (about 14% of a typical barrier) in 24, and that much higher in 11. Only 10 of the lower ones were converged saddles that lead to the products, and those were at most 0.5 eV lower.", "As a test of the program alone, VASP made r²SCAN+rVV10 single points on the same structures for 1099 steps of smaller fragments without spin. Its barriers differed from our DFT code's by a mean 0.004 eV (0.6% of their mean size), and by at most 0.03."], "outcome": "The top is a saddle that was converged on DFT's forces, with a negative curvature along its mode. DFT relaxations from its two sides gave the structures before and after it. Those could stop at 0.05 eV/Å, so either may be a shelf and no true minimum.", "top_above_the_reactants_eV": {"rev-vdW-DF2": 1.15, "r²SCAN+rVV10": 1.24, "optB88-vdW": 1.11, "RPBE": 1.03, "range": "0.21 eV, 19% of their mean size (0.13 eV without RPBE)"}, "reaction_energy_eV": {"rev-vdW-DF2": -0.62, "r²SCAN+rVV10": -0.7, "optB88-vdW": -0.62, "RPBE": -0.7, "range": "0.08 eV, 12% of their mean size (0.08 eV without RPBE)", "signs": "agree"}, "rates": {"about": "By transition-state theory, at kT/h over the highest in free energy of the top and the two sides, with no tunnelling, diffusion or count of equivalent paths. Where two fragments meet, a constant is per site, and is to be multiplied by both coverages. The adsorbate's atoms vibrate harmonically on a rigid slab, with imaginary modes and those under 50 cm⁻¹ raised to that, which understates the entropy of what is loosely bound.", "°C": [200, 300, 400], "forward": {"rev-vdW-DF2_zero_point_change_to_the_top_eV": -0.11, "rev-vdW-DF2_prefactor_over_the_top_at_300_°C_per_s": "3.6e+13", "log10_rate_constant_per_s": {"rev-vdW-DF2": [2.4, 4.4, 5.9], "r²SCAN+rVV10": [1.4, 3.6, 5.2], "optB88-vdW": [2.8, 4.8, 6.2], "RPBE": [3.7, 5.5, 6.8], "range": [2.3, 1.9, 1.6], "range_without_RPBE": [1.4, 1.2, 1.0]}}, "backward": {"rev-vdW-DF2_zero_point_change_to_the_top_eV": -0.03, "rev-vdW-DF2_prefactor_over_the_top_at_300_°C_per_s": "3.7e+12", "log10_rate_constant_per_s": {"rev-vdW-DF2": [-6.0, -2.8, -0.5], "r²SCAN+rVV10": [-7.8, -4.2, -1.7], "optB88-vdW": [-5.6, -2.4, -0.2], "RPBE": [-5.6, -2.4, -0.2], "range": [2.2, 1.8, 1.5], "range_without_RPBE": [2.2, 1.8, 1.5]}}}, "in_rev-vdW-DF2": {"apart": {"cyclo[CCCHCH(O)CH]*": "O to 2 Rh; C to 1 Rh (×2); C to 2 Rh (×2)", "CHCCCHCHO*": "C to 2 Rh (×3); C to 1 Rh (×2); O to 1 Rh"}, "along_the_path": {"before": {"eV_against_the_top_on_the_structures_mesh": -1.14, "parting_C2–C4_Å": 1.54, "bonded": "O to 2 Rh; C to 1 Rh (×2); C to 2 Rh (×2)"}, "top": {"eV_against_the_top_on_the_structures_mesh": 0.0, "parting_C2–C4_Å": 2.27, "bonded": "O to 1 Rh; C to 1 Rh (×2); C to 2 Rh (×2)"}, "after": {"eV_against_the_top_on_the_structures_mesh": -0.81, "parting_C2–C4_Å": 4.05, "bonded": "O to 1 Rh; C to 2 Rh (×3); C to 1 Rh"}}, "at_the_top": {"bonds_to_the_slab_Å": {"O1–Rh(s)": [2.12], "C4–Rh(s)": [1.98], "C6–Rh(s)": [2.04, 2.16], "C7–Rh(s)": [2.01, 2.14], "C8–Rh(s)": [2.1]}, "own_bonds_Å": {"O1–C2": 1.29, "C2–H3": 1.11, "C4–H5": 1.09, "C4–C6": 1.4, "C6–C7": 1.44, "C2–C8": 1.51, "C7–C8": 1.44, "C8–H9": 1.1}, "bader_charge_e": -0.72, "bader_charges_e": {"O1": -1.04, "C2": 0.75, "H3": 0.06, "C4": -0.22, "H5": 0.1, "C6": -0.17, "C7": -0.18, "C8": -0.09, "H9": 0.07}, "work_function_eV": {"clean": 5.37, "with_it": 4.86}, "d_band_centre_of_the_bonded_atoms_when_clean_eV": -1.69, "largest_move_of_a_slab_atom_Å": 0.16, "wavenumbers_cm-1": "396i 113 198 215 270 300 397 404 418 492 549 584 602 739 748 815 828 910 985 1128 1229 1263 1289 1322 2915 3006 3101", "structure_Å": "O1 0.00 0.00 2.08; C2 -1.18 0.08 2.59; H3 -1.21 0.41 3.65; C4 -2.30 1.98 2.02; H5 -2.12 2.72 2.80; C6 -3.41 1.32 1.49; C7 -3.45 -0.12 1.49; C8 -2.31 -0.77 2.07; H9 -2.36 -1.79 2.48; Rh(s) 0.58 -0.66 0.15; Rh(s) -1.97 2.08 0.07; Rh(s) -4.76 2.03 0.13; Rh(s) -4.80 -0.72 0.12; Rh(s) -2.06 -0.74 -0.01"}}, "run_times": ["a search for a fragment's poses with the learned potential PET-MAD (89 atoms): 672 s on 16 vCPUs (AMD EPYC).", "a search for a step's saddles with the learned potential PET-MAD (89 atoms): 1,761 s on 16 vCPUs (Intel Xeon).", "rev-vdW-DF2 search for a saddle and its ends in our DFT code, with the learned potential PET-MAD choosing the steps (89 atoms): 791 s on 16 vCPUs (AMD EPYC).", "rev-vdW-DF2 relaxation of a slab in our DFT code (80 atoms): 67 s on 16 vCPUs (Intel Xeon).", "rev-vdW-DF2 single point on a slab in our DFT code, with a search for lower electronic states, 3 runs (80 to 89 atoms): 36 to 639 s each on 16 vCPUs (AMD EPYC, Intel Xeon).", "r²SCAN+rVV10 single point on a slab in our DFT code, with a search for lower electronic states, 2 runs (80 to 89 atoms): 157 to 238 s each on 16 vCPUs (AMD EPYC).", "optB88-vdW single point on a slab in our DFT code, with a search for lower electronic states, 2 runs (80 to 89 atoms): 82 to 129 s each on 16 vCPUs (AMD EPYC, Intel Xeon).", "RPBE single point on a slab in our DFT code, with a search for lower electronic states, 2 runs (80 to 89 atoms): 53 to 153 s each on 16 vCPUs (AMD EPYC, Intel Xeon).", "searches for saddles and their ends with a learned potential, and not DFT (89 atoms): 21 s on one shared H100.", "rev-vdW-DF2 force constants of an adsorbate by finite differences in our DFT code, 2 runs (89 atoms): 468 to 1,363 s each on 16 vCPUs (AMD EPYC, Intel Xeon)."]}